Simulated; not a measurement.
{"formula": "Ag2Pt3O8", "space_group": "C2/m", "property": "plasma frequency and Fermi velocity", "method": {"name": "r²SCAN", "program": "The DFT code and BoltzTraP2 26.3.1", "known_error": "In our tests on 28 metals, its plasma frequencies missed the measured ones by 13% in the median and were mostly too high, most of all in the magnets Fe and FeSn, at 1.7 and 2.6 times the measured."}, "notes": ["BoltzTraP2 interpolated the bands from 2651 irreducible k-points. The sums over the Fermi surface are at 300 K, without spin–orbit coupling. The plasma frequency is Drude's, unscreened. All electrons are taken to have one mean free path λ, which isn't calculated. Correlations that make electrons heavier are left out.", "These are the figures of the magnetic order that is given, and can change much with that order.", "The remaining notes are on the crystal's structure and ground state.", "Without a U, r²SCAN can turn an insulating oxide or halide with moments into a metal.", "r²SCAN can give a metal moments that are too large, or that the real one lacks, and can choose the wrong order."], "caution": "Some of these results are doubtful; see the notes after them.", "values": {"plasma_frequency_eV": 0.71, "rms_fermi_velocity_1e5_m_per_s": 1.26, "resistivity_times_mean_free_path_1e-16_ohm_m2": 140, "lowest_plasma_frequency_eV": 0.5, "highest_plasma_frequency_eV": 0.83, "resistivity_times_mean_free_path_along_best_axis_1e-16_ohm_m2": 99.6, "resistivity_times_mean_free_path_along_worst_axis_1e-16_ohm_m2": 255, "spin_polarisation_of_current_percent": -95}, "structure": {"cell": {"a": 10.729, "b": 6.199, "c": 5.293, "beta": 106.09}, "sites": [["Ag", "4i", 0.2929, 0, 0.8846], ["Pt", "2a", 0, 0, 0], ["Pt", "4h", 0, 0.2537, 0.5], ["O", "4i", 0.0961, 0, 0.3897], ["O", "4i", 0.3977, 0, 0.5708], ["O", "8j", 0.1066, 0.2202, 0.8722]], "relaxed_in": "r²SCAN", "starting_structure": "a calculated one from the Alexandria database"}, "ground_state": {"method": "r²SCAN", "program": "dft", "energy_above_hull_meV_per_atom": 50, "magnetic_order": "ferromagnetic", "kind_of_order_is_decided_in_this_method": false}, "notes_on_the_results": {"notes": ["The plasma frequency is 0.83 eV at 15° from the normal to the ab plane, 0.75 along b and 0.50 at 15° from a, with a root mean square of 0.71.", "The resistivity times λ is 99.6 × 10⁻¹⁶ Ω m² at 14° from the normal to the ab plane, 133 along b and 255 at 14° from a, with a harmonic mean of 140.", "The mean plasma frequency is 0.12 eV for the majority spin and 0.70 eV for the minority spin, which add in squares. In these sums the two spins have 0.03 and 0.13 states per eV and atom, with root-mean-square velocities of 0.48 and 1.38 × 10⁵ m/s. With one relaxation time, the current's spin polarisation is 95%, in favour of the minority spin.", "In this method it has few carriers, whose number rests on a slight overlap of the bands, so these figures are only rough.", "The remaining notes are on the crystal's structure and ground state.", "The magnetic order is undecided, since the lowest states are too close to rank with confidence.", "Spin–orbit coupling takes the ground state's density of states at the Fermi level from 0.22 to 0.28 per eV per atom."]}, "run_times": {"this_property": ["r²SCAN single point with band energies, 12 runs (13 atoms, 512 k-points, spin-polarised): from 25 s (bands at 124 k-points) to 69 s (bands at 530 k-points) on 16 vCPUs (AMD EPYC), summing to 8.4 min.", "BoltzTraP2, band interpolation and Boltzmann transport, 4 runs (13 atoms, 8 bands): from 5 s (376 irreducible k-points) to 45 s (2,651 irreducible k-points) on 4 vCPUs (AMD EPYC), summing to 64 s.", "Together these used 2.3 vCPU-hours."]}}